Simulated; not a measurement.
{"formula": "MgHf3Pt2", "space_group": "Pmc2_1", "property": "orbital make-up of the electronic states", "method": {"name": "r²SCAN, with Löwdin's projections of the states", "program": "our DFT code", "known_error": "In our tests on 61 crystals, our DFT code and VASP agreed within 0.05 eV on a centre and 1 point on a share nine times in ten, but another choice of orbitals often changes a share by 10 to 60% of itself, and typically moves a centre by 0.1 eV, or by 0.3 for an early metal's d and 0.7 for a metal's p."}, "notes": ["Our DFT code projects the states on free atoms' orbitals, made orthogonal by Löwdin's method, and our own script averages over energy, so counts and shares are approximate.", "A shell's centre is the mean energy of the middle 80% of its filled states, over all its element's atoms, and its marks are the means around their 10% and 90% points. Its count includes its share of the bonds, so a formally empty shell has one too.", "Energies are from the Fermi level, and states are counted down to −12 eV, or −17 for Hf 5d. A shell may have gaps between its marks, so its centre is a mean and needn't be a level. Weight in a distant band can pull a mark far out, and the centre too.", "Densities of states are of both spins, and are converged to about 5%, except beside narrow peaks and in dips. Those at the Fermi level are averaged over about 0.1 eV, so beside a steep edge they take in its tail.", "The rest of the states lies in shells that aren't named, such as most elements' outer s, or in no orbital, as between the atoms. Most metals' empty p shells aren't projected on, so their neighbours' counts and shares take in part of that weight.", "These states are calculated without spin–orbit coupling, which would split Hf 5d and Pt 5d."], "structure": {"cell": {"a": 4.511, "b": 8.08, "c": 6.575}, "sites": [["Mg", "2a", 0, 0.0698, 0], ["Hf", "2a", 0, 0.3202, 0.3714], ["Hf", "2b", 0.5, 0.1664, 0.6819], ["Hf", "2b", 0.5, 0.4305, 0.0391], ["Pt", "2a", 0, 0.356, 0.7699], ["Pt", "2b", 0.5, 0.1583, 0.2799]], "relaxed_in": "r²SCAN", "starting_structure": "a calculated one from the Alexandria database"}, "values": {"filled_shells": {"Hf 5d": {"electrons_per_atom": 3.1, "centre_eV": -2.65, "lower_mark_eV": -5.2, "upper_mark_eV": -0.5}, "Pt 5d": {"electrons_per_atom": 8.8, "centre_eV": -4.45, "lower_mark_eV": -5.2, "upper_mark_eV": -3.4}}, "states_at_the_fermi_level_per_eV_per_atom": 0.59, "mean_states_per_eV_per_atom_in_ranges_from_the_fermi_level": {"−1.5 to 0 eV": 0.66, "−0.3 to 0 eV": 0.47, "0 to 0.3 eV": 0.67, "0 to 1.5 eV": 0.76}, "shares_at_the_fermi_level_percent": {"Hf 5d": 73, "Pt 5d": 8, "the rest": 19}, "states_at_the_fermi_level_per_eV_per_atom_of_its_element": {"Hf 5d": 0.86, "Pt 5d": 0.14}}, "ground_state": {"method": "r²SCAN", "program": "our DFT code", "energy_above_hull_meV_per_atom": 28, "magnetic_order": "none"}, "notes_on_the_results": {"notes": ["Within 1.5 eV of the Fermi level the density of states, per eV and atom and averaged over about 0.1 eV, is highest (1.14) at +1.00 eV. It stays above half of that from +0.48 to +1.18 eV. Within 1.5 eV of the Fermi level it is lowest (0.38) at +1.30 eV."]}, "run_times": {"this_property": ["Our DFT code, r²SCAN single point with density of states (12 atoms, 240 k-points, 1,200-point k-mesh for the density of states): 99 s on 16 vCPUs (AMD EPYC)."]}}